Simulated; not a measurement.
{"formula": "MgZr(BO3)2", "space_group": "R-3", "property": "Bader charges", "method": {"name": "r²SCAN, with Bader's analysis of the density", "program": "our DFT code", "known_error": "In our tests on over 100 crystals, our DFT code's and VASP's mean charges of an element differed by 0.01 e in the median, and by about 0.3 e at most, in perchlorates, where our DFT code's match a calculation with all the electrons."}, "notes": ["A Bader charge is not an oxidation state: in a salt it's usually smaller, and in an alloy it also counts how the atoms share the space.", "Our own script averages the atoms' charges, and gives any maximum of the density on a bond between two like atoms of a non-metal or metalloid to those atoms.", "The remaining notes are on the crystal's structure and ground state.", "The gap in r²SCAN is typically 20 to 30% too narrow, by our tests."], "values": {"mean_charges_e": {"Mg": 1.78, "Zr": 2.77, "B": 2.42, "O": -1.57}, "mean_basin_volumes_Å3": {"Mg": 4.8, "Zr": 10.0, "B": 1.5, "O": 13.5}}, "structure": {"cell": {"a": 4.753, "c": 15.169}, "sites": [["Mg", "3a", 0, 0, 0], ["Zr", "3b", 0, 0, 0.5], ["B", "6c", 0, 0, 0.2515], ["O", "18f", 0.0021, 0.2908, 0.2502]], "relaxed_in": "r²SCAN", "starting_structure": "a calculated one, made by putting other elements into a structure from the Materials Project or the Crystallography Open Database and relaxing it with the learned potential PET-OMat"}, "ground_state": {"method": "r²SCAN", "program": "our DFT code", "energy_above_hull_meV_per_atom": 16, "magnetic_order": "none"}, "run_times": {"this_property": ["Our DFT code, r²SCAN single point with Bader charges (10 atoms, 432 k-points): 11 s on 4 vCPUs (AMD EPYC)."]}}